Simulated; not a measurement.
{"film": "amorphous In–Ga–Zn oxide (In:Ga:Zn = 3:2:1)", "defect": "an oxygen vacancy", "series": "Oxygen vacancies in amorphous In–Ga–Zn oxide (In:Ga:Zn = 3:2:1), from site to site", "method": "Plane-wave PAW DFT in our DFT code, at the one k-point (¼, ¼, ¼) and at the film's own fixed lattice. r²SCAN found the structures, with the middle of a smooth cutoff at 330 eV in the searches and then at 540 eV. HSE06, DD-PBE0 and HISS are single points at those structures, at 510 eV. DD-PBE0 has 1/ε∞ = 0.267 of exact exchange, by the film's calculated ε∞, and HISS is a double range-separated hybrid. An even number of electrons was relaxed without spin, and then tested for a lower magnetic state in r²SCAN, but in the hybrids only at saddles with a narrow gap. \"HSE06, relaxed\" is no single point, but has each structure converged again in HSE06. At each charge DFT relaxed starting structures about the site, and for a full shell that stayed there a learned potential proposed more. The lowest form at the site was taken, which needn't be the lowest in the cell. Where hops were searched, it then settled, step by step, into any lower minimum that it reaches with its electrons kept, either over less than 0.2 eV or, if that minimum is no hop away, by a way no higher than its lowest hop. Values are for the settled form unless they say otherwise. A vacancy lies at that O site of the perfect film which is left over when all O are matched to those by the least movement, so it can move while trapped electrons stay on some of the same metals. An ionised one often settles at another site, and its main level then includes that move. Annealing, which wasn't done, would let an ionised one find lower sites and the glass close up further about it, and so raise its levels. A formation energy has the Fermi level at the conduction edge, counts O from ½O₂ and H from ½H₂ at rest, and has Kumagai and Oba's correction for a charge's images. A level (q/q′) is the Fermi level at which those charges tie. Levels are counted from the same method's conduction edge in the perfect cell, with its atoms at rest, so a negative one is in the gap and a positive one in the band. That edge is at Γ, from a 2×2×2 mesh. Electrons that spread over more than a quarter of the atoms are the band's, and give no value. Atoms' shares and charges, lengths and harmonic wavenumbers are r²SCAN's. A free energy adds the ideal gas and three modes for each atom that comes or goes, and no other change in the film's vibrations or edges. To see whether the glass itself had relaxed, each full shell's form was undone, with any missing O put back in the best of up to 25 holes. A form one hop away wasn't, and may include such a gain. It's the end of one of the lowest few hops, and others may end lower. In, Ga and Zn count as bonded to O within 2.65, 2.35 and 2.5 Å, and to H within 2.45, 2.2 and 2.25. A bond to O is broken or made if it passes that by 0.15 Å on both sides. Coordinates are in Å from the O, the vacant site, the H or the middle of two H.", "film's_making": "The film is modelled by 8 cubic, periodic and stoichiometric cells of 174 atoms, with no surface and no hydrogen of their own. A learned potential cooled each from a melt, at 10 K/ps from 1,900 to 700 K, at no pressure. r²SCAN relaxed the cells to zero pressure, though a cube keeps a shear stress of about 1 GPa, and aged them: it put a vacancy (neutral, and +2) or a proton at each O, or a hydride beside each metal atom, relaxed, undid that and relaxed again, and kept any form that was over 0.04 eV lower with no O–O or metal–metal bond. A wider search can still find lower ones. A sputtered or ALD film isn't made so, and its structure may differ.", "known_errors": "At 34 sites r²SCAN's search was repeated with twice the effort and another seed. Of their 60 forms, 49 kept their energy within 0.05 eV. Seven came out lower, by up to 0.4 eV (about 30% of r²SCAN's gap), and four higher, by up to 0.75. Forms in five compositions were relaxed again in cells eight times as large, in r²SCAN at the lower cutoff and with no new search. Some bare vacancies then gave their electrons to the band, and fell by 0.4 to 1.5 eV (30% of r²SCAN's gap or more), so the small cell can hold forms that a film wouldn't. They were all three neutral ones whose filled level lay within 0.3 eV of the conduction edge, three of 13 from there to 0.7, and seven of nine at +1 within 0.6, but none of 13 deeper forms. With electrons kept at the defect, 39 levels moved by 0.05 eV (root mean square; 4% of that gap), and 81 formation energies by 0.06, but 20 others, in which more than five atoms move over 0.5 Å, by 0.18 (15%). At the same structures, 16 r²SCAN levels differed in VASP by 0.04 eV, and 40 formation energies by 0.07 (root mean squares; 3 and 5% of the gap). From each method's conduction edge, 29 levels lay on average 0.57 eV higher in r²SCAN than in the RPA with G₀W₀'s edge, and 0.40 higher in HSE06 (19 and 14% of G₀W₀'s gap). DD-PBE0's and HISS's differed from the RPA's by 2 and 5% of it (root mean squares), though their gaps are 17% wider. Where the ionised vacancy barely stays at its site, how far it settles depends on the search. ", "lab_check": "We found no measured thermodynamic level or formation energy of this defect in an amorphous film, so those and their trends with composition are unchecked. In crystalline ZnO, each method makes the vacancy deep, with no stable +1 charge, as is observed. Its filled level's depth there was 32% (1.0 eV) less than its absorption peak's energy in HSE06, which misses our bar of 0.8 eV, and 9 to 11% less in DD-PBE0 and HISS. With no bar set, 53 neutral vacancies' filled levels in amorphous InGaZnO₄ were compared with the mean optical depths of states in two sorts of transistor, which were put down to vacancies only by comparison with DFT. On average HSE06's were 17 and 31% too shallow, DD-PBE0's 36 and 13% too deep, and HISS's within 15%. HSE06's gap of amorphous InGaZnO₄ is 21% under measured ones, and DD-PBE0's and HISS's are 8 to 9% over.", "cell": {"atoms": "In36 Ga24 Zn12 O102", "side_Å": 13.07, "film's_density_g/cm³": 6.15}, "site": "cell 7, site 80 (In2Ga2), an O that was chosen at random, apart from its cell's others", "that_O_in_the_perfect_film": {"its_metals_(and_how_many_O_each_has)": "Ga at 1.88 Å (4 O), Ga at 1.89 Å (4 O), In at 2.25 Å (6 O), In at 2.29 Å (6 O)", "Bader_charge_e": -1.33, "electron's_potential_energy_over_the_mean_at_O_eV": -0.44, "atoms_within_3.5_Å_xyz": "O 0.00 0.00 0.00; Ga 0.39 1.65 0.81; Ga 1.09 -1.19 0.98; In -2.22 -0.33 -0.12; In 0.61 -0.90 -2.02; O 1.29 -2.33 -0.53; O -0.10 -1.75 2.19; O 1.72 2.29 -0.36; O -1.62 -0.91 -2.21; O -0.82 2.77 -0.04; O 0.06 0.99 -2.74; O 0.70 1.24 2.56; O 2.85 -0.69 1.04; O -2.48 0.26 1.87; O -2.15 -2.44 -0.06; O 2.73 -0.26 -1.78"}, "cell's_gap_eV": {"r²SCAN": 1.29, "HSE06": 2.39, "DD-PBE0": 3.25, "HISS": 3.32, "HSE06, relaxed": 2.43}, "calculated_static_permittivity_in_the_correction": 14.0, "charges": [{"charge": "+2", "starting_structures": "29, of which 9 went to another place or bonding", "has_settled_at_another_O_site": {"its_metals_(and_how_many_O_each_has)": "Ga at 1.79 Å (4 O), Ga at 2.02 Å (5 O), In at 2.04 Å (6 O)", "Bader_charge_e": -1.26, "electron's_potential_energy_over_the_mean_at_O_eV": -0.05}, "from_the_chosen_site_Å": 2.8, "film's_change": {"furthest_move": "O by 1.72 Å", "move_over_0.5_Å": "10 O, 3 In, 1 Ga and 1 Zn", "bonds_broken": "7 In–O, 3 Ga–O and 1 Zn–O", "bonds_made": "6 In–O, 4 Ga–O and 2 Zn–O"}, "atoms_within_3.5_Å_xyz": "O 0.26 1.32 -0.74; Ga 1.57 0.08 -0.99; Ga -0.43 -1.97 0.48; In -0.04 1.53 1.42; O 0.17 -1.04 1.95; O 1.24 -1.78 -0.46; O -2.02 -1.19 -0.22; O -1.81 0.59 2.34; O -2.38 2.11 -0.25; O 1.55 -0.62 -2.76; In -3.19 0.45 0.68; O -1.26 0.24 -3.21; Ga 0.64 3.25 -1.10", "formation_energy_eV": {"r²SCAN": 3.48, "HSE06": 3.72, "DD-PBE0": 4.51, "HISS": 4.98, "HSE06, relaxed": 3.78}, "of_which_the_images'_correction_in_r²SCAN_eV": 0.49, "a_lower_form_one_hop_away": {"hop": "the vacancy moves", "barrier_in_r²SCAN_eV": 0.44, "formation_energy_eV": {"r²SCAN": 2.78, "HSE06": 3.09, "DD-PBE0": 3.88, "HISS": 4.38}}, "formation_energy_at_the_chosen_site,_before_it_settles_eV": {"r²SCAN": 4.0, "HSE06": 4.21, "DD-PBE0": 5.0, "HISS": 5.49, "HSE06, relaxed": 4.24}}, {"charge": "+1", "starting_structures": "6, of which 3 gave electrons to the conduction band and 1 trapped their charge elsewhere in the film", "trapped_electrons": {"of_the_highest_filled_level": "Ga with 3 O has 19% (and gains 0.42 e), Ga with 3 O has 17% (and gains 0.35 e)", "closest_of_those_metals": "Ga–Ga at 2.73 Å, against 2.93 in the perfect film"}, "film's_change": {"furthest_move": "O by 1.68 Å", "move_over_0.5_Å": "7 O, 4 In and 1 Zn", "bonds_broken": "6 In–O, 2 Ga–O and 1 Zn–O", "bonds_made": "7 In–O, 2 Ga–O and 2 Zn–O"}, "trapped_electrons'_Kohn–Sham_level_eV": {"r²SCAN": -1.04, "HSE06": -1.71, "DD-PBE0": -2.52, "HISS": -2.43, "HSE06, relaxed": -1.67}, "formation_energy_eV": {"r²SCAN": 4.48, "HSE06": 4.63, "DD-PBE0": 5.06, "HISS": 5.55, "HSE06, relaxed": 4.63}, "of_which_the_images'_correction_in_r²SCAN_eV": 0.17}, {"charge": "0", "starting_structures": "33, of which 6 gave electrons to the conduction band", "trapped_electrons": {"of_the_highest_filled_level": "Ga with 3 O has 17% (and gains 0.62 e), Ga with 3 O has 16% (and gains 0.55 e)", "closest_of_those_metals": "Ga–Ga at 2.44 Å, against 2.93 in the perfect film"}, "film's_change": {"furthest_move": "O by 1.70 Å", "move_over_0.5_Å": "7 O and 4 In", "bonds_broken": "6 In–O and 2 Ga–O", "bonds_made": "7 In–O, 2 Ga–O and 1 Zn–O"}, "atoms_within_3.5_Å_xyz": "Ga 1.06 -0.95 0.86; Ga 0.51 1.43 0.91; In -2.01 0.30 -0.12; O -1.41 -1.46 -1.01; In 0.50 -1.10 -2.03; O -0.41 0.79 -2.30; O -1.01 2.34 0.12; O 1.34 -2.28 -0.48; O -0.03 -1.79 2.08; O 1.60 2.31 -0.37; O 0.76 1.31 2.74; O 2.62 -0.24 -1.73; O -2.56 0.43 1.87; O 2.92 -0.77 1.15; In 0.28 2.87 -1.97", "trapped_electrons'_Kohn–Sham_level_eV": {"r²SCAN": -0.87, "HSE06": -1.52, "DD-PBE0": -2.32, "HISS": -2.15, "HSE06, relaxed": -1.54}, "formation_energy_eV": {"r²SCAN": 3.92, "HSE06": 3.8, "DD-PBE0": 3.85, "HISS": 4.29, "HSE06, relaxed": 3.77}}], "level_(+2/0)_from_the_conduction_edge_eV": {"r²SCAN": 0.22, "HSE06": 0.04, "DD-PBE0": -0.33, "HISS": -0.34, "HSE06, relaxed": 0.0}, "that_level_with_the_lower_forms_one_hop_away_eV": {"r²SCAN": 0.57, "HSE06": 0.36, "DD-PBE0": -0.02, "HISS": -0.04}, "stable_charge_at_the_conduction_edge,_before_any_hop": {"r²SCAN": "+2", "HSE06": "+2", "DD-PBE0": "0", "HISS": "0", "HSE06, relaxed": "0"}, "those_methods_agree_on_it": false, "levels_with_every_charge_at_the_chosen_site_eV": {"(+2/0)": {"r²SCAN": -0.04, "HSE06": -0.2, "DD-PBE0": -0.57, "HISS": -0.6, "HSE06, relaxed": -0.23}, "(+2/+1)": {"r²SCAN": 0.48, "HSE06": 0.42, "DD-PBE0": 0.06, "HISS": 0.05, "HSE06, relaxed": 0.39}, "(+1/0)": {"r²SCAN": -0.56, "HSE06": -0.83, "DD-PBE0": -1.21, "HISS": -1.26, "HSE06, relaxed": -0.86}}, "correlation_energy_U_there,_the_second_electron's_level_less_the_first's_eV": {"r²SCAN": -1.04, "HSE06": -1.25, "DD-PBE0": -1.26, "HISS": -1.31, "HSE06, relaxed": -1.25}, "notes": ["At charge +2, the film doesn't go back once the defect is undone, but in r²SCAN stays 0.19 eV over where it began.", "At charge +1, the program warns of unconfirmed_state in HSE06, DD-PBE0, HISS and relaxed HSE06.", "At charge 0, the film doesn't go back once the defect is undone, but in r²SCAN stays 0.15 eV over where it began."], "note_on_the_runs": "A run of rough relaxations has up to four, with the time of all and the steps of the longest.", "run_times": ["rough r²SCAN relaxations of a search, in our DFT code, 46 runs (173 to 174 atoms): 78 to 1,732 s each on 4 vCPUs (AMD EPYC, Intel Xeon).", "relaxations with a learned potential, and not DFT, 2 runs (173 atoms): 7 s each on one shared H100.", "r²SCAN relaxation and single point, in our DFT code, 6 runs (173 to 174 atoms): 169 to 531 s each on 8 vCPUs (AMD EPYC, Intel Xeon).", "single points in HSE06, DD-PBE0, HISS, with the search for lower states, in our DFT code, 4 runs (173 atoms): 46 to 193 s each on one H100.", "HSE06 relaxation and single point, in our DFT code, 4 runs (173 atoms): 26 to 74 s each on one H100.", "the molecule O₂ in each method, in our DFT code (2 atoms): 291 s on 8 vCPUs (AMD EPYC).", "r²SCAN force constants by finite differences, in our DFT code (174 atoms): 235 s on 8 vCPUs (AMD EPYC).", "rough r²SCAN relaxations of a search, in our DFT code (174 atoms): 15 s on one H200.", "r²SCAN relaxation and single point, in our DFT code (174 atoms): 17 s on one H200.", "single points in HSE06, DD-PBE0, HISS, with the search for lower states, in our DFT code (174 atoms): 40 s on one H200.", "HSE06 relaxation and single point, in our DFT code (174 atoms): 29 s on one H200.", "single points in r²SCAN, HSE06, DD-PBE0, HISS, with the search for lower states, in our DFT code (174 atoms): 172 s on one H200.", "single points in HSE06, with the search for lower states, in our DFT code (174 atoms): 41 s on one H200."]}